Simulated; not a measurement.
{"formula": "La6Ge2SiSe3", "space_group": "C2/m", "property": "electric field gradients and quadrupole couplings", "method": {"name": "r²SCAN+rVV10", "program": "dft", "known_error": "In our tests on 74 crystals, 83 quadrupole couplings of various elements lay typically 10% from the measured ones, and within 25% four times in five, though small ones can be far off."}, "notes": ["The gradients are for atoms at rest. Vzz is the tensor's principal value of largest size. A coupling is the size of eQVzz/h, for the isotope's tabulated quadrupole moment Q (Stone, IAEA, INDC(NDS)-0833, 2021). A site's number counts its element's sites in the structure's order."], "caution": "Some of these results are doubtful; see the notes after them.", "structure": {"cell": {"a": 19.105, "b": 4.376, "c": 8.768, "beta": 103.39}, "sites": [["La", "4i", 0.164, 0, 0.0885], ["La", "4i", 0.1688, 0, 0.5777], ["La", "4i", 0.4978, 0, 0.7563], ["Ge", "4i", 0.3334, 0, 0.6668], ["Si", "2a", 0, 0, 0], ["Se", "2c", 0, 0, 0.5], ["Se", "4i", 0.3333, 0, 0.1667]], "relaxed_in": "r²SCAN+rVV10", "starting_structure": "a calculated one from the Alexandria database"}, "values": {"sites": {"La1": {"Vzz_1e21_V_per_m2": 0.6, "asymmetry": 0.21, "Vzz_axis": "at 57° to its shortest bond (to Si)", "isotope": "139La", "quadrupole_coupling_size_MHz": 2.99, "highest_NQR_line_MHz": 0.638}, "La2": {"Vzz_1e21_V_per_m2": 0.55, "asymmetry": 0.02, "Vzz_axis": "at 55° to its shortest bond (to Ge)", "isotope": "139La", "quadrupole_coupling_size_MHz": 2.73, "highest_NQR_line_MHz": 0.585}, "La3": {"Vzz_1e21_V_per_m2": 0.63, "asymmetry": 0.21, "Vzz_axis": "at 58° to its shortest bond (to Si)", "isotope": "139La", "quadrupole_coupling_size_MHz": 3.16, "highest_NQR_line_MHz": 0.674}, "Ge": {"Vzz_1e21_V_per_m2": null}, "Si": {"Vzz_1e21_V_per_m2": null}, "Se1": {"Vzz_1e21_V_per_m2": -2.39, "asymmetry": 0.03}, "Se2": {"Vzz_1e21_V_per_m2": -2.4, "asymmetry": 0.0}}}, "ground_state": {"method": "r²SCAN+rVV10", "program": "dft", "energy_above_hull_meV_per_atom": 35, "magnetic_order": "none"}, "notes_on_the_results": {"notes": ["In 10²¹ V/m², Vzz comes out as +0.29 (asymmetry 0.22) at Ge and +0.15 (asymmetry 0.70) at Si. That isn't given as a value, since it changes much with the k-points.", "At La1, a coarser mesh of k-points changes the gradient by 10%.", "At La2, a coarser mesh of k-points changes the gradient by 11%.", "At La3, a coarser mesh of k-points changes the gradient by 9%.", "At Se1 and Se2, a coarser mesh of k-points may change the gradient by up to a quarter, or by 0.04 × 10²¹ V/m² where it is small.", "The remaining notes are on the crystal's structure and ground state.", "The ground state's bands, in r²SCAN+rVV10, touch or overlap only slightly, and that functional can close a real gap."]}, "run_times": {"this_property": ["r²SCAN+rVV10 single point with electric field gradients, 2 runs (12 atoms): 31 s (288 k-points) and 44 s (600 k-points) on 16 vCPUs (Intel Xeon)."]}}